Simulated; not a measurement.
{"formula": "CeAgTeSe", "space_group": "R-3m", "property": "Bader charges", "method": {"name": "r²SCAN+rVV10, with Bader's analysis of the density", "program": "our DFT code", "known_error": "In our tests on over 100 crystals, our DFT code's and VASP's mean charges of an element differed by 0.01 e in the median, and by about 0.3 e at most, in perchlorates, where our DFT code's match a calculation with all the electrons."}, "notes": ["A Bader charge is not an oxidation state: in a salt it's usually smaller, and in an alloy it also counts how the atoms share the space.", "Our own script averages the atoms' charges, and gives any maximum of the density on a bond between two like atoms of a non-metal or metalloid to those atoms.", "The values leave out spin–orbit coupling.", "The remaining notes are on the crystal's structure and ground state.", "r²SCAN leaves the 4f electron of trivalent Ce at the Fermi level, which can make an insulator a metal. A partly filled 4f shell has several states in r²SCAN, and a calculation can end in one that is up to 0.1 eV per atom above the lowest.", "r²SCAN+rVV10 can choose the wrong magnetic order, or give one to a crystal that really has none."], "caution": "The crystal's structure or ground state is in some doubt; see the notes after the results.", "values": {"mean_charges_e": {"Ag": 0.19, "Ce": 1.76, "Te": -0.79, "Se": -1.16}, "mean_basin_volumes_Å3": {"Ag": 23.2, "Ce": 21.8, "Te": 36.6, "Se": 32.9}}, "structure": {"cell": {"a": 4.735, "c": 35.374}, "sites": [["Ag", "6c", 0, 0, 0.1938], ["Ce", "6c", 0, 0, 0.3897], ["Te", "6c", 0, 0, 0.1128], ["Se", "6c", 0, 0, 0.303]], "relaxed_in": "r²SCAN+rVV10", "starting_structure": "a calculated one from the Alexandria database"}, "ground_state": {"method": "r²SCAN+rVV10", "program": "our DFT code", "energy_above_hull_meV_per_atom": 46, "magnetic_order": "antiferromagnetic", "kind_of_order_is_decided_in_this_method": false}, "notes_on_the_results": {"notes": ["The remaining notes are on the crystal's structure and ground state.", "The magnetic order is undecided, since the lowest states are too close to rank with confidence.", "Beside the open 4f shell of trivalent Ce, the gap in r²SCAN+rVV10 usually opens at the 4f levels, and one of this size was typically a third of HSE06's in our tests."]}, "run_times": {"this_property": ["Our DFT code, r²SCAN+rVV10 single point with Bader charges (16 atoms, 84 k-points, spin-polarised): 6.6 min on 16 vCPUs (Intel Xeon)."]}}